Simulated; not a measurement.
{"formula": "Ni2PdF6", "space_group": "P-31m", "property": "effective masses", "method": {"name": "r²SCAN+U without spin–orbit coupling or phonons, as the bare bands' conductivity masses, averaged over each edge's carriers at 300 K", "program": "The DFT code and BoltzTraP2 26.3.1"}, "notes": ["A carrier's mass is the harmonic mean over directions.", "The distance to the next band is the least at one k-point, among the states within 0.1 eV of the edge.", "A density-of-states mass is that of one band with both spins which would hold as many carriers.", "The moments are held in their order, which a real crystal may have lost at 300 K. Another order, even of nearly the same energy, can halve or double a heavy mass.", "These masses can depend strongly on the U, and with the same U two codes differed by a quarter in one of our tests. Real carriers in such a crystal may hop as small polarons, which are left out.", "The remaining notes are on the crystal's structure and ground state.", "r²SCAN+U can choose the wrong magnetic order, or give one to a crystal that really has none."], "caution": "Some of these results are doubtful; see the notes after them.", "structure": {"cell": {"a": 5.176, "c": 4.636}, "sites": [["Ni", "2c", "1/3", "2/3", 0], ["Pd", "1b", 0, 0, 0.5], ["F", "6k", 0.3481, 0, 0.2317]], "relaxed_in": "r²SCAN+U (U = 2.4 eV on Ni)", "starting_structure": "a calculated one from the Alexandria database"}, "values": {"electron_mass_mₑ": 3.3, "electron_masses_by_direction_mₑ": {"in the ab plane": 4.1, "along c": 2.4}, "electron_density_of_states_mass_mₑ": 5.5, "effective_density_of_conduction_states_at_300_K_per_cm3": 3.2e+20, "conduction_bottom_at": "L", "distance_to_the_next_conduction_band_of_its_spin_eV": 0.0, "distance_to_the_conduction_bottom_of_the_other_spin_eV": 2.06, "hole_mass_mₑ": 3.9, "hole_masses_by_direction_mₑ": {"in the ab plane": 5.0, "along c": 2.8}, "hole_density_of_states_mass_mₑ": 5.2, "effective_density_of_valence_states_at_300_K_per_cm3": 3e+20, "valence_top_at": "L", "distance_to_the_next_valence_band_of_its_spin_eV": 0.02, "distance_to_the_valence_top_of_the_other_spin_eV": 0.15}, "ground_state": {"method": "r²SCAN+U", "program": "dft", "energy_above_hull_meV_per_atom": 14, "magnetic_order": "ferrimagnetic"}, "notes_on_the_results": {"notes": ["The gap of these bands, 2.17 eV, is well under HSE06's, 3.75, but HSE06 can overstate the gaps of such compounds, so either may be the nearer.", "The remaining notes are on the crystal's structure and ground state.", "The crystal has moments on Pd, which has no U, and in our tests on such compounds the gap in r²SCAN+U was typically a third of HSE06's."], "on_the_method": {"known_error": "We have no test on magnets or on bands as narrow as its electrons' and holes', whose masses depend strongly on the functional and the U, and whose real carriers often hop as small polarons."}}, "run_times": {"this_property": ["r²SCAN+U single point with band energies, 5 runs (9 atoms, 392 k-points, spin-polarised): from 9 s (bands at 70 k-points) to 19 s (bands at 320 k-points) on 16 vCPUs (AMD EPYC), summing to 70 s.", "BoltzTraP2, band interpolation and Boltzmann transport (9 atoms, 7 bands, 387 irreducible k-points): 9 s on 4 vCPUs (AMD EPYC).", "Together these used 19 vCPU-minutes."]}}